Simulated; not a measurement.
{"material": "amorphous SiO₂/largely crystalline HfO₂ with an oxide layer of 75% P and 25% Pa", "family": "dipole layers between amorphous silica and largely crystalline hafnia", "design": {"dopant": "P", "codopant": "Pa", "share": 25}, "added_cations_1e14_per_cm2": {"P": 5.44, "Pa": 1.81}, "method": "Learned potentials made this structure. NEP89 quenched the two films, and PET-MAD relaxed them, and then, with every mass set to 25 u, melted the middle of the stack at 5000 K, held it at 3200 K for 4.5 ps, cooled it to 1400 K in 9 ps and then to 100 K, and relaxed it. r²SCAN at 500 eV (PAW, Γ point, dipole correction) then relaxed it for up to 12 steps, towards 0.12 eV/Å. Atoms tagged 0 stayed where the potentials put them, and those tagged 2 moved as one body. The undoped stacks' and crystalline oxides' values were calculated beforehand in the DFT code, with the same PAW files. A threshold shift is the vacuum step of a blank, which is the same stack with a layer of HfO₂, less this stack's. In trials with P alone, no chain of bonds joined the silica to the hafnia in 3 of 16 cells. The shift of such a cell is that of two separate faces with the oxide between them, and not of a bonded gate stack.", "check_against_measurements": "This method missed its check: for six elements, differences between mean shifts were 0.32 V off, where 0.25 was allowed and predicting no change gives 0.44. That supports a large change's direction, and not its size. The other quantities are unchecked. No measured shift was compared for P. No measured shift was compared for Pa.", "limits": "There is no silicon channel, gate metal or fixed charge, and the layer was put at the interface by hand. The potentials have no explicit long-range electrostatics. PET-MAD's energies favour large dipoles more than r²SCAN's do, so it probably exaggerates differences between layers. The slab's free faces can set its gap. The melt's height is fixed by an assumed volume for each oxide, which the added thickness mostly repeats.", "note": "This is one small glass. Its step scatters from glass to glass by 0.6 to 1.2 V, depending on the layer, so only the mean of many is a prediction. A state's shares are as the DFT code divides it among the atoms, and another division would give other shares.", "zero_of_the_shifts": "The blank only adds HfO₂ to HfO₂, which should shift nothing, yet its vacuum step lies 0.26 ± 0.05 V from that of the stack with no layer, for an unknown cause. So the zero of these shifts is unsure by about that much, and those from the blank were mostly more negative than the measured ones.", "threshold_shift_of_all_cells_V": {"mean": -0.594, "standard_error": 0.094, "cells": 126, "mean_from_the_stack_with_no_layer": -0.326}, "r2SCAN": {"vacuum_step_hafnia_less_silica_eV": -0.123, "slab_gap_eV": 2.881, "highest_filled_state_shares": {"O": 0.95, "Si": 0.0, "Hf": 0.03, "P": 0.01, "Pa": 0.01}, "lowest_empty_state_shares": {"O": 0.1, "Si": 0.0, "Hf": 0.0, "P": 0.0, "Pa": 0.9}, "threshold_shift_V": -0.827, "largest_force_left_eV_per_angstrom": 0.107, "dopants": {"P": {"effective_coordination_number": 3.93, "oxygen_bond_angstrom": 1.538, "share_of_its_oxygens_on_Si": 0.25, "share_of_its_oxygens_on_Hf": 0.54}, "Pa": {"effective_coordination_number": 5.54, "oxygen_bond_angstrom": 2.19, "share_of_its_oxygens_on_Si": 0.08, "share_of_its_oxygens_on_Hf": 0.58}}, "Si_O_Si_bridges": 43, "oxygens_on_one_Si": 10, "O_O_bonds": 0}, "structure_from_the_learned_potentials": {"cell_angstrom": [10.5, 10.5, 30.0], "elements": "O O O O Si O O Si O O O Si O O Si O O Si O O O O O O O O O O Si O Si O Si O O Si O Si O O O O Si O Si O O Si O O Si Si Si O O Si O O O O O Si Si O Si Si O Si Si Si O O O O O O O O O O Hf Hf Hf Hf Hf O Hf O O Hf Hf O O O O O O O O Hf O O O Hf Hf O Hf O O Hf Hf O Hf O O Hf O O O O O O Hf O O Hf Hf Hf O O Hf Hf Hf O Hf O O O O O O O O O P O O O O Pa O O O O P O Pa P O O O O O P O O O O P O O P", "tags": "0100001010110000100011001011011001110111011010101010100011111110001101102121212122212111221212222211221212211112222121111221121121112222111112211111111111111111111111111111", "positions_angstrom": [[1.927, 1.31, 7.466], [8.763, 7.978, 12.085], [3.949, 4.829, 5.695], [0.362, 1.265, 5.345], [1.901, 1.433, 5.833], [4.692, 8.739, 5.211], [8.232, 5.324, 12.021], [2.369, 4.428, 5.825], [1.477, 2.692, 12.358], [0.579, 6.617, 7.269], [2.379, 6.558, 9.808], [7.02, 4.334, 11.614], [9.398, 4.539, 7.046], [5.057, 4.369, 7.896], [8.849, 8.543, 5.89], [2.846, 0.21, 5.319], [0.031, 9.791, 11.562], [0.757, 1.27, 8.582], [10.086, 7.746, 5.169], [2.122, 8.178, 5.69], [8.054, 0.252, 11.992], [0.236, 6.142, 11.539], [7.41, 8.107, 5.258], [7.438, 3.297, 8.271], [5.348, 2.573, 9.682], [5.612, 6.641, 6.504], [4.649, 8.001, 9.472], [2.51, 8.774, 10.963], [5.364, 5.053, 6.465], [2.261, 4.263, 10.6], [4.467, 5.492, 12.864], [6.166, 9.104, 7.329], [8.04, 3.655, 6.794], [3.098, 4.547, 13.002], [0.151, 5.033, 9.349], [9.187, 8.115, 9.043], [9.86, 1.13, 7.778], [1.06, 9.271, 10.395], [4.956, 5.994, 14.268], [0.781, 2.378, 9.75], [2.357, 2.89, 5.271], [8.502, 9.369, 9.858], [9.119, 6.528, 11.378], [6.804, 4.389, 5.984], [1.976, 2.694, 10.794], [1.598, 4.3, 7.28], [3.225, 1.654, 10.69], [5.981, 8.136, 6.021], [5.663, 0.992, 11.721], [1.528, 5.65, 5.07], [3.862, 2.028, 15.469], [9.491, 1.085, 6.191], [6.09, 3.779, 8.978], [8.904, 10.156, 5.739], [3.611, 9.394, 7.517], [0.962, 7.053, 5.751], [5.633, 4.437, 12.41], [0.259, 8.167, 9.494], [8.678, 6.76, 9.801], [1.252, 10.463, 9.369], [6.602, 4.782, 10.117], [8.932, 9.48, 11.442], [4.772, 1.266, 10.358], [8.875, 8.168, 7.465], [4.966, 9.235, 8.408], [0.256, 5.11, 7.784], [0.681, 5.525, 19.34], [1.27, 5.541, 10.398], [3.306, 9.262, 5.917], [3.482, 7.51, 10.514], [5.056, 0.037, 9.368], [8.444, 2.309, 5.971], [2.482, 6.639, 24.868], [2.395, 0.239, 21.252], [2.478, 1.39, 24.871], [4.396, 3.528, 15.723], [5.98, 9.079, 24.926], [9.43, 3.418, 14.911], [4.227, 1.43, 22.916], [3.572, 5.979, 18.937], [9.481, 5.268, 23.396], [4.23, 2.683, 24.501], [0.732, 7.932, 24.498], [6.778, 0.961, 16.111], [7.729, 7.932, 24.498], [0.654, 8.224, 19.25], [0.761, 6.922, 20.809], [9.438, 2.773, 20.979], [7.73, 1.432, 22.916], [0.731, 2.682, 24.499], [0.676, 1.611, 20.731], [2.481, 9.08, 24.93], [9.526, 0.235, 21.249], [0.732, 4.153, 23.11], [0.726, 1.431, 22.914], [2.481, 3.831, 24.928], [9.479, 6.636, 24.868], [7.728, 6.682, 22.914], [5.971, 5.623, 21.267], [2.307, 9.415, 19.367], [5.979, 6.639, 24.868], [9.481, 3.828, 24.922], [2.654, 8.051, 20.793], [2.483, 0.018, 23.402], [9.482, 9.406, 19.475], [5.98, 1.39, 24.871], [5.98, 5.268, 23.397], [4.558, 3.109, 19.571], [9.489, 5.508, 21.303], [7.633, 7.051, 20.826], [4.035, 1.401, 20.764], [7.73, 9.405, 23.11], [5.98, 0.019, 23.401], [9.481, 9.076, 24.922], [5.981, 3.83, 24.925], [7.838, 1.528, 20.856], [4.228, 6.68, 22.911], [4.126, 10.473, 19.336], [7.75, 8.374, 19.26], [0.77, 0.279, 19.23], [9.645, 9.504, 17.387], [4.23, 4.153, 23.111], [4.23, 7.93, 24.498], [7.928, 5.827, 19.224], [1.965, 4.114, 17.377], [7.731, 2.683, 24.499], [6.164, 9.66, 19.136], [5.66, 4.997, 15.895], [4.23, 9.403, 23.112], [2.512, 5.478, 21.23], [2.299, 4.304, 19.382], [4.433, 6.871, 20.844], [9.482, 0.018, 23.399], [0.734, 9.404, 23.112], [2.481, 5.268, 23.398], [7.73, 4.155, 23.109], [5.948, 0.676, 21.152], [8.848, 1.413, 17.077], [5.934, 1.904, 17.899], [5.929, 8.243, 21.099], [7.692, 5.367, 15.462], [9.481, 1.386, 24.871], [0.729, 6.679, 22.914], [0.521, 2.944, 19.045], [7.03, 1.371, 12.407], [1.462, 3.694, 14.653], [7.081, 3.138, 19.726], [7.495, 2.728, 11.729], [2.408, 2.725, 20.71], [9.246, 4.383, 19.405], [4.618, 6.578, 16.705], [2.6, 1.685, 16.414], [2.937, 8.188, 17.758], [7.881, 0.34, 19.339], [5.866, 3.176, 18.704], [3.305, 2.16, 13.872], [0.726, 2.672, 16.593], [2.335, 3.299, 13.522], [6.916, 1.475, 13.855], [0.254, 0.629, 15.787], [9.481, 8.017, 21.067], [7.082, 3.151, 15.912], [5.888, 4.482, 17.951], [8.369, 4.015, 15.788], [4.134, 6.667, 11.759], [6.334, 9.9, 17.261], [9.134, 4.138, 17.171], [8.355, 10.285, 15.345], [9.418, 0.126, 16.392], [5.072, 7.768, 18.894], [4.924, 0.872, 15.438], [4.015, 7.134, 17.953]]}, "structure_after_r2SCAN": {"cell_angstrom": [10.5, 10.5, 30.0], "elements": "O O O O Si O O Si O O O Si O O Si O O Si O O O O O O O O O O Si O Si O Si O O Si O Si O O O O Si O Si O O Si O O Si Si Si O O Si O O O O O Si Si O Si Si O Si Si Si O O O O O O O O O O Hf Hf Hf Hf Hf O Hf O O Hf Hf O O O O O O O O Hf O O O Hf Hf O Hf O O Hf Hf O Hf O O Hf O O O O O O Hf O O Hf Hf Hf O O Hf Hf Hf O Hf O O O O O O O O O P O O O O Pa O O O O P O Pa P O O O O O P O O O O P O O P", "tags": "0100001010110000100011001011011001110111011010101010100011111110001101102121212122212111221212222211221212211112222121111221121121112222111112211111111111111111111111111111", "positions_angstrom": [[1.927, 1.31, 7.466], [8.741, 8.028, 12.079], [3.949, 4.829, 5.695], [0.362, 1.265, 5.345], [1.901, 1.433, 5.833], [4.692, 8.739, 5.211], [8.196, 5.368, 12.029], [2.369, 4.428, 5.825], [1.49, 2.762, 12.418], [0.579, 6.617, 7.269], [2.366, 6.567, 9.818], [6.959, 4.386, 11.666], [9.398, 4.539, 7.046], [5.057, 4.369, 7.896], [8.849, 8.543, 5.89], [2.846, 0.21, 5.319], [-0.004, 9.849, 11.535], [0.757, 1.27, 8.582], [10.086, 7.746, 5.169], [2.122, 8.178, 5.69], [8.023, 0.306, 12.035], [0.203, 6.168, 11.529], [7.41, 8.107, 5.258], [7.438, 3.297, 8.271], [5.338, 2.545, 9.649], [5.612, 6.641, 6.504], [4.632, 8.001, 9.463], [2.479, 8.793, 10.952], [5.364, 5.053, 6.465], [2.24, 4.276, 10.612], [4.425, 5.622, 12.951], [6.166, 9.104, 7.329], [8.04, 3.655, 6.794], [3.039, 4.691, 13.056], [0.146, 5.038, 9.345], [9.152, 8.141, 9.058], [9.86, 1.13, 7.778], [1.031, 9.29, 10.393], [4.878, 6.214, 14.339], [0.789, 2.353, 9.784], [2.357, 2.89, 5.271], [8.467, 9.405, 9.858], [9.087, 6.566, 11.388], [6.804, 4.389, 5.984], [1.97, 2.71, 10.846], [1.598, 4.3, 7.28], [3.219, 1.67, 10.721], [5.981, 8.136, 6.021], [5.642, 0.998, 11.73], [1.528, 5.65, 5.07], [3.745, 2.402, 15.683], [9.491, 1.085, 6.191], [6.083, 3.77, 8.989], [8.904, 10.156, 5.739], [3.611, 9.394, 7.517], [0.962, 7.053, 5.751], [5.608, 4.576, 12.507], [0.222, 8.183, 9.503], [8.637, 6.786, 9.807], [1.248, 10.446, 9.331], [6.538, 4.772, 10.15], [8.892, 9.541, 11.449], [4.76, 1.264, 10.369], [8.875, 8.168, 7.465], [4.966, 9.235, 8.408], [0.256, 5.11, 7.784], [0.475, 5.987, 19.626], [1.251, 5.556, 10.41], [3.306, 9.262, 5.917], [3.462, 7.536, 10.522], [5.035, 0.03, 9.377], [8.444, 2.309, 5.971], [2.274, 7.103, 25.164], [2.198, 0.694, 21.541], [2.27, 1.854, 25.167], [4.272, 3.915, 15.858], [5.772, 9.543, 25.223], [9.35, 3.987, 15.231], [4.019, 1.893, 23.213], [3.365, 6.4, 19.196], [9.272, 5.732, 23.693], [4.022, 3.147, 24.797], [0.523, 8.395, 24.795], [6.663, 1.318, 16.395], [7.521, 8.396, 24.794], [0.469, 8.685, 19.578], [0.567, 7.372, 21.109], [9.237, 3.222, 21.226], [7.521, 1.896, 23.212], [0.522, 3.145, 24.796], [0.492, 2.077, 21.01], [2.272, 9.544, 25.226], [9.325, 0.702, 21.539], [0.524, 4.617, 23.407], [0.518, 1.895, 23.211], [2.272, 4.295, 25.224], [9.271, 7.1, 25.165], [7.519, 7.146, 23.21], [5.758, 6.069, 21.564], [2.122, 9.864, 19.668], [5.77, 7.102, 25.165], [9.272, 4.291, 25.218], [2.472, 8.495, 21.085], [2.274, 0.482, 23.698], [9.286, 9.856, 19.793], [5.772, 1.854, 25.167], [5.772, 5.732, 23.694], [4.391, 3.495, 19.808], [9.29, 5.96, 21.586], [7.432, 7.493, 21.116], [3.844, 1.842, 21.06], [7.522, 9.869, 23.407], [5.772, 0.482, 23.697], [9.272, 9.54, 25.218], [5.772, 4.294, 25.222], [7.632, 1.966, 21.15], [4.02, 7.144, 23.208], [3.948, 10.9, 19.634], [7.568, 8.806, 19.558], [0.595, 0.736, 19.534], [9.515, 9.935, 17.713], [4.022, 4.617, 23.407], [4.021, 8.394, 24.795], [7.71, 6.246, 19.543], [1.794, 4.571, 17.598], [7.522, 3.147, 24.795], [5.968, 10.069, 19.42], [5.466, 5.418, 16.113], [4.022, 9.867, 23.408], [2.296, 5.922, 21.504], [2.077, 4.759, 19.658], [4.231, 7.307, 21.121], [9.274, 0.482, 23.695], [0.526, 9.868, 23.408], [2.272, 5.732, 23.694], [7.521, 4.618, 23.406], [5.75, 1.128, 21.458], [8.702, 1.836, 17.387], [5.796, 2.314, 18.128], [5.707, 8.69, 21.345], [7.515, 5.81, 15.826], [9.272, 1.85, 25.168], [0.521, 7.143, 23.21], [0.366, 3.414, 19.3], [6.974, 1.418, 12.462], [1.319, 3.868, 14.676], [6.905, 3.564, 19.968], [7.421, 2.777, 11.768], [2.231, 3.184, 20.997], [9.058, 4.831, 19.72], [4.338, 6.952, 16.916], [2.449, 2.178, 16.615], [2.758, 8.618, 18.053], [7.661, 0.769, 19.637], [5.694, 3.577, 18.944], [3.247, 2.38, 14.059], [0.584, 3.178, 16.794], [2.26, 3.458, 13.604], [6.825, 1.548, 13.905], [0.15, 1.09, 16.143], [9.281, 8.474, 21.372], [6.963, 3.525, 16.049], [5.697, 4.864, 18.156], [8.205, 4.456, 16.095], [4.114, 6.746, 11.788], [6.184, 10.288, 17.536], [8.916, 4.512, 17.503], [8.284, 10.696, 15.652], [9.312, 0.564, 16.724], [4.924, 8.139, 19.111], [4.83, 1.269, 15.699], [3.82, 7.543, 18.204]]}, "run_times": ["melt and quench of 2 cells with the learned potential PET-MAD, 64 runs (172 atoms): 2,131 to 17,304 s each on 4 vCPUs (AMD EPYC, Intel Xeon).", "r²SCAN relaxation, 128 runs (172 atoms): 285 to 2,963 s each on 16 vCPUs (AMD EPYC, Intel Xeon).", "HSE06 single point, 4 runs (172 atoms): 396 to 627 s each on 16 vCPUs (AMD EPYC)."]}